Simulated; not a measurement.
{"formula": "Sc5S7", "space_group": "C2/m", "property": "surface energy and work function", "of": {"face": "(0 0 1)", "terminations": ["S, with Sc at 0.55 Å beneath it as cut", "Sc, with S at 0.31 Å beneath it as cut"]}, "method": {"name": "r²SCAN on a slab", "program": "dft", "known_error": "In our r²SCAN tests, work functions were 0.2 eV too low on average and up to 0.7 (37 faces of 16 crystals), and five elements' mean surface energies within 21% of measurement; compounds' are untested."}, "notes": ["The surface stress is rough: in our test on one face of a metal, it went from 0.8 to 1.9 N/m with the mesh and the thickness.", "The cut breaks 18.5 Sc–S (2.53 to 2.78 Å) bonds per nm², for the two new faces together.", "The slab's two sides differ, so its energy and stress are their means, and any pair of numbers is in the order of the terminations.", "The slab is bare and stoichiometric. A learned potential (PET-OMat) chose its cut and starting positions, from which r²SCAN relaxed it, with its middle held. A reconstruction may have been missed, and no other thickness was tried."], "caution": "Some of these results are doubtful; see the notes after them.", "structure": {"cell": {"a": 12.052, "b": 3.58, "c": 11.069, "beta": 104.26}, "sites": [["Sc", "2a", 0, 0, 0], ["Sc", "4i", 0.1123, 0, 0.4224], ["Sc", "4i", 0.3003, 0, 0.1852], ["S", "2d", 0, 0.5, 0.5], ["S", "4i", 0.0401, 0, 0.7857], ["S", "4i", 0.2592, 0, 0.6453], ["S", "4i", 0.3419, 0, 0.9489]], "relaxed_in": "r²SCAN", "starting_structure": "a calculated one, made by putting other elements into a structure from the Materials Project or the Crystallography Open Database and relaxing it with the learned potential PET-OMat", "slab": {"atoms": 12, "thickness_A": 10.7, "surface_cell": {"a": 3.58, "b": 6.29, "gamma": 106.5}}}, "values": {"mean_surface_energy_J_per_m2": 0.57, "work_function_eV": [4.56, 4.1], "mean_tensile_surface_stress_averaged_over_directions_N_per_m": -1.2, "outer_atoms_move_out_from_slab_middle_A": [{"S": 0.16}, {"Sc": -1.06}]}, "ground_state": {"method": "r²SCAN", "program": "dft", "energy_above_hull_meV_per_atom": 51, "magnetic_order": "none"}, "notes_on_the_results": {"notes": ["Relaxing forms new Sc–S bonds of 2.50 Å in place of severed ones.", "It moves Sc atoms by up to 1.2 Å, so the values are of a face that has rearranged, and may no longer end as it was cut.", "Another cut of this face gives 0.54 J/m², as the mean of its two sides."]}, "run_times": {"this_property": ["The learned potential PET-OMat, first guess at the structure, which DFT may not use (12 atoms): 12 s on 4 vCPUs (AMD EPYC).", "The learned potential PET-OMat, screening and relaxations of candidate slabs, 3 runs (at most 112 atoms): from 99 s (1 face) to 6.3 min (15 faces) on 16 vCPUs (AMD EPYC), summing to 10 min.", "r²SCAN relaxation in a fixed cell, 4 runs (cell with vacuum): from 21 s (12 atoms, 66 k-points, 4 steps) to 56 s (72 atoms, 12 k-points, 5 steps) on 16 vCPUs (AMD EPYC), summing to 2.2 min.", "r²SCAN single point, 5 runs: from 14 s (12 atoms, 144 k-points, cell with vacuum) to 55 s (72 atoms, 25 k-points, cell with vacuum) on 16 vCPUs (AMD EPYC), summing to 2.8 min.", "r²SCAN single point, 2 runs (12 atoms): 73 s (912 k-points) and 1.9 min (1,008 k-points) on 4 vCPUs (Intel Xeon 6975P-C).", "Together these used 4.3 vCPU-hours.", "These runs were for 4 cuts of its faces together."]}}